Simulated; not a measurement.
{"formula": "C24H32N2NiO10", "space_group": "P-1", "property": "band gap", "method": {"name": "HSE06, without phonons or spin–orbit coupling", "program": "dft", "known_error": "In our tests on 44 magnetic insulators of 3d metals, HSE06 missed the measured gap, mostly an edge of absorption, by 0.7 eV on average, and was usually too wide."}, "notes": ["The least direct gap is taken within one spin.", "Excitations within a partly filled d shell can absorb light far below this gap.", "Coordinates of k are in the reciprocal axes of the conventional cell.", "The remaining notes are on the crystal's structure and ground state.", "r²SCAN+rVV10 can choose the wrong magnetic order, or give one to a crystal that really has none."], "caution": "The crystal's structure or ground state is in some doubt; see the notes after the results.", "values": {"band_gap_eV": 3.53, "gap_type": "between opposite spins", "valence_top_at": "zone-boundary point k = (0, 0.5, 0.5)", "conduction_bottom_at": "zone-boundary point k = (0, 0.5, 0)", "least_direct_gap_eV": 3.58, "least_direct_gap_at": "zone-boundary point k = (0, 0.5, 0)"}, "structure": {"cell": {"a": 7.158, "b": 8.685, "c": 10.76, "alpha": 78.7, "beta": 72.7, "gamma": 71.08}, "sites": [["N", "2i", 0.1005, 0.2199, 0.9371], ["H", "2i", 0.0205, 0.9505, 0.3612], ["H", "2i", 0.1242, 0.2638, 0.3917], ["H", "2i", 0.1476, 0.7185, 0.7141], ["H", "2i", 0.1828, 0.73, 0.1866], ["H", "2i", 0.199, 0.9391, 0.767], ["H", "2i", 0.1923, 0.9971, 0.5435], ["H", "2i", 0.2913, 0.4854, 0.3379], ["H", "2i", 0.2681, 0.6904, 0.4609], ["H", "2i", 0.338, 0.9759, 0.3046], ["H", "2i", 0.3608, 0.9009, 0.8504], ["H", "2i", 0.3597, 0.5701, 0.8656], ["H", "2i", 0.3338, 0.2138, 0.5991], ["H", "2i", 0.3629, 0.4102, 0.5344], ["H", "2i", 0.4581, 0.3196, 0.0231], ["H", "2i", 0.4312, 0.7125, 0.3027], ["H", "2i", 0.4964, 0.2415, 0.4414], ["Ni", "1a", 0, 0, 0], ["C", "2i", 0.0444, 0.3539, 0.8514], ["C", "2i", 0.0759, 0.369, 0.3235], ["C", "2i", 0.0755, 0.621, 0.734], ["C", "2i", 0.1118, 0.6319, 0.2087], ["C", "2i", 0.1382, 0.4838, 0.8228], ["C", "2i", 0.1701, 0.4959, 0.2933], ["C", "2i", 0.2432, 0.2139, 0.9948], ["C", "2i", 0.2904, 0.4708, 0.8855], ["C", "2i", 0.2902, 0.0686, 0.0935], ["C", "2i", 0.3433, 0.3356, 0.9715], ["C", "2i", 0.3789, 0.7541, 0.4003], ["C", "2i", 0.4432, 0.2794, 0.5402], ["O", "2i", 0.1245, 0.0306, 0.6315], ["O", "2i", 0.1975, 0.9624, 0.1096], ["O", "2i", 0.2311, 0.8845, 0.8514], ["O", "2i", 0.2706, 0.9247, 0.3898], ["O", "2i", 0.4151, 0.0609, 0.1573]], "relaxed_in": "r²SCAN+rVV10", "starting_structure": "a measured one from the Crystallography Open Database"}, "ground_state": {"method": "r²SCAN+rVV10", "program": "dft", "energy_above_hull_meV_per_atom": 125, "band_gap_eV": 2.21, "magnetic_order": "ferromagnetic", "kind_of_order_is_decided_in_this_method": false}, "notes_on_the_results": {"notes": ["The valence top is in the minority spin, and the conduction bottom in the other.", "The remaining notes are on the crystal's structure and ground state.", "Its volume ends 8% smaller than in the measured structure from which it began. The calculation leaves out thermal and zero-point expansion.", "The magnetic order is undecided, since the lowest states are too close to rank with confidence. The spins lie 7.2 Å or more apart and hardly couple, so they would be paramagnetic at all but the lowest temperatures.", "The gap depends on the order: in r²SCAN+rVV10 and on the same k-points, another state, with opposed spins and no net moment, has a gap that is 0.06 eV wider."]}, "run_times": {"this_property": ["HSE06 single point with band energies (69 atoms, 12 k-points, bands at 6 k-points, spin-polarised): 64 s on 32 vCPUs (Intel Xeon)."]}}